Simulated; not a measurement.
{"formula": "Ba5NiAg", "space_group": "C2/c", "property": "relaxed structure and formation energy", "method": {"name": "r²SCAN", "program": "dft", "known_error": "On alloys and other crystals with few anions or none in our tests, it missed measured formation enthalpies by 0.05 eV per atom and volumes by 1.5% on average. Its competing phases and elements may have used any of our builds. Put on one zero, their energies agreed within 0.13 meV per atom in nine of ten, but about one magnetic run in fifty ended in another state."}, "notes": ["A learned potential took the relaxation's first steps, and DFT finished it. No distortion of lower symmetry was looked for, except any that an order of spins or orbitals brings, so the crystal may be unstable against one.", "The hull is built from a list of measured and predicted phases of these elements, in the same method. Most of those were relaxed by a learned potential and then loosely by DFT, which in a few left the potential's cell as it was.", "In our tests the cohesive energies of 22 transition metals missed by 0.4 eV per atom on average, and a compound carries its elements' errors in proportion.", "The states at the Fermi level are averaged over about 0.1 eV.", "A label such as Ba1 counts that element's sites, in the structure's order.", "The formation energy is relative to bcc Ba, ferromagnetic fcc Ni and fcc Ag.", "Our list of phases has no other structure of this formula, so none was compared."], "caution": "Some of these results are doubtful; see the notes after them.", "values": {"formation_energy_eV_per_atom": -0.005, "energy_above_hull_meV_per_atom": 75, "cohesive_energy_eV_per_atom": 2.53, "band_gap_eV": 0.0, "states_at_fermi_level_per_eV_per_atom": 0.81, "unenhanced_sommerfeld_coefficient_mJ_per_K2_per_mol_of_atoms": 1.9, "density_g_per_cm3": 4.02, "volume_Å3_per_atom": 50.4, "magnetic_order": "ferromagnetic", "kind_of_order_is_decided_in_this_method": false, "net_moment_μB_per_formula_unit": 0.32, "dimensions_of_bonding": 3, "is_polar": false, "nearest_neighbours_Å": {"Ba–Ni": 2.97, "Ba–Ag": 3.33}, "neighbours": {"Ba1": "2 Ni at 2.97 Å (147° apart) and 1 Ag at 3.35 Å", "Ba2": "1 Ni at 3.09 Å and 2 Ag at 3.47 and 3.78 Å", "Ba3": "1 Ni at 3.13 Å and 1 Ag at 3.33 Å (Ni–Ba–Ag 164°)", "Ni": "6 Ba (2 at 2.97, 2 at 3.09 and 2 at 3.13 Å) [octahedron, angles 86 to 94°]", "Ag": "7 Ba at 3.33 to 3.78 Å"}, "energy_above_that_mixture_meV_per_atom": 75}, "structure": {"cell": {"a": 13.81, "b": 9.741, "c": 11.401, "beta": 113.06}, "sites": [["Ba", "4e", 0, 0.0861, 0.25], ["Ba", "8f", 0.0517, 0.3025, 0.9672], ["Ba", "8f", 0.2386, 0.0723, 0.6399], ["Ni", "4a", 0, 0, 0], ["Ag", "4e", 0, 0.43, 0.25]], "relaxed_in": "r²SCAN", "before_relaxation": {"source": "a calculated one from the Alexandria database", "space_group": "C2/c", "cell": {"a": 13.831, "b": 9.791, "c": 11.479, "beta": 112.55}, "sites": [["Ba", "4e", 0, 0.09, 0.25], ["Ba", "8f", 0.0577, 0.3007, 0.9671], ["Ba", "8f", 0.2366, 0.08, 0.6414], ["Ni", "4a", 0, 0, 0], ["Ag", "4e", 0, 0.4328, 0.25]]}}, "notes_on_the_results": {"notes": ["The magnetic order is undecided, since no order with opposed spins was tried. DFT often gives a metal weak moments that the real one lacks, so this one's may not be real."]}, "run_times": {"relaxation_and_ground_state": ["The learned potential PET-OMat, first guess at the structure, which DFT may not use (14 atoms): 12 s on 4 vCPUs (AMD EPYC).", "r²SCAN single point (14 atoms, 16 k-points, spin-polarised): 2.5 min on 4 vCPUs (Intel Xeon).", "r²SCAN single point, 3 runs (14 atoms, 75 k-points, light settings): from 22 s to 57 s (spin-polarised) on 16 vCPUs (Intel Xeon), summing to 2.0 min.", "r²SCAN relaxation, 3 runs (14 atoms): from 21 s (144 k-points, 3 steps) to 3.8 min (64 k-points, spin-polarised, 5 steps) on 16 vCPUs, summing to 5.7 min.", "r²SCAN single point with band energies (14 atoms, 144 k-points, bands at 116 k-points, spin-polarised): 99 s on 16 vCPUs (AMD EPYC).", "Together these used 2.7 vCPU-hours."]}}